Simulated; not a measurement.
{"formula": "LaVO4", "space_group": "P2_1/c", "property": "the electronic and static permittivities, Born charges and optical vibrations at Γ", "method": {"name": "the dielectric response, starting from the crystal as relaxed in r²SCAN+rVV10", "program": "our DFT code", "run_in": "r²SCAN+rVV10", "as_run": ["Our DFT code calculated the response to a field by perturbation theory in r²SCAN, and the vibrations at Γ from displacements in r²SCAN+rVV10, for the relaxed crystal."], "by_quantity": ["birefringence: r²SCAN, of the electrons alone, at long wavelengths; in size", "electronic permittivity: r²SCAN", "refractive index: r²SCAN, of the electrons alone, at long wavelengths"], "in_general": "Perturbation theory gives the electronic permittivity and, except in most magnets, the Born charges. Where it can't take the ground state's functional, another stands in. Harmonic vibrations give the ions' part. Against measurements, r²SCAN's electronic permittivity was typically 5% off (HSE06's 2%), at worst 31% high or 66% low, and the top frequency 3%. Across 120 crystals, r²SCAN's static permittivity was typically 4% off below 20, and 21% above. Our DFT code gives the electrons' response and force constants. A repeat uses VASP. Our own scripts take slopes where runs give only forces or Berry phases, impose symmetry and sum rules, find the modes, and apply Gonze and Lee's formulas."}, "notes": ["Our DFT code calculated the response to a field by perturbation theory in r²SCAN, and the vibrations at Γ from displacements in r²SCAN+rVV10, for the relaxed crystal."], "values": {"electronic_permittivity": "4.23 (in r²SCAN)", "static_permittivity": 14.7, "refractive_index": "2.057 (in r²SCAN)", "birefringence": "0.132 (in r²SCAN)", "lowest_optical_vibration_at_Γ_in_cm⁻¹": 67, "highest_vibration_at_Γ_without_the_longitudinal_shift_in_cm⁻¹": 900, "highest_vibration_at_Γ_with_the_longitudinal_shift_in_cm⁻¹": 949}, "structure": {"cell": {"a": 6.701, "b": 7.259, "c": 8.369, "beta": 125.87}, "sites": [["La", "4e", 0.1725, 0.1573, 0.277], ["V", "4e", 0.3152, 0.6659, 0.1991], ["O", "4e", 0.111, 0.6552, 0.614], ["O", "4e", 0.1842, 0.0013, 0.756], ["O", "4e", 0.341, 0.6073, 0.0162], ["O", "4e", 0.3881, 0.2219, 0.118]], "relaxed_in": "r²SCAN+rVV10", "starting_structure": "a measured one from the Crystallography Open Database"}, "notes_on_the_results": {"notes": ["Electronic permittivity ε∞, with the ions held: 4.07 along b, and from 4.04 to 4.59 in the plane of a and c, with a mean of 4.23. Well below the gap and above the vibrations, the mean gives a refractive index of 2.057, and the birefringence is 0.132.", "Born charges in e, as means over directions: La +4.60 (principal values +4.26, +4.46 and +5.08), V +3.78 (principal values +3.31, +3.46 and +4.58), O1 −2.16 (principal values −3.56, −1.74 and −1.16), O2 −2.16 (principal values −3.75, −1.89 and −0.85), O3 −1.99 (principal values −3.57, −1.38 and −1.02), O4 −2.08 (principal values −3.60, −1.83 and −0.79).", "Static permittivity, with the ions free and the cell held: 12.8 along b, and from 13.1 to 18.1 in the plane of a and c, with a mean of 14.7. Of the 10.4 that the ions add to the mean, 2.09 comes from the vibration at 173 cm⁻¹ (kinetic energy 49% La, 40% O and 11% V), 1.66 from that at 170 cm⁻¹ (36% La, 35% O and 28% V) and 1.38 from that at 130 cm⁻¹ (65% O, 23% La and 12% V). The lowest vibration that adds 0.1 or more is at 80 cm⁻¹ (75% La and 16% O), and adds 0.13. The polar vibrations' mean frequency, weighted by what each adds and taken over inverse squares, is 161 cm⁻¹.", "Optical vibrations at Γ, without the longitudinal shift, run from 67 to 900 cm⁻¹, and number 69. The lowest one's kinetic energy is 70% La and 23% O, and the highest one's 80% O and 20% V. With the field that a long polar wave brings, the highest frequency in any direction is 949 cm⁻¹, and that vibration's kinetic energy is 68% O and 32% V."]}, "run_times": {"this_calculation": ["Our DFT code, r²SCAN+rVV10 finite-difference Γ-point phonons with their ground state (24 atoms, 36 k-points): 2.8 min on 16 vCPUs (AMD EPYC).", "Our DFT code, r²SCAN DFPT permittivity and Born charges with their ground state (24 atoms, 36 k-points, 36-point k-mesh for the density and further k-points of its own for the field's response): 12 s on 16 vCPUs (AMD EPYC).", "Together these used 48 vCPU-minutes."]}}